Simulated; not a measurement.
{"formula": "BaRu2O6", "space_group": "P-31m", "property": "band gap and magnetic moments under pressure", "method": {"name": "r²SCAN, from cells of slightly less and more volume with the shape and atoms relaxed, at 0 K", "program": "dft", "known_error": "In our tests of r²SCAN on nine mostly stiff crystals without moments, the gap's dE/d ln V was on average 1.0 eV from the measured one and its dE/dP 7 meV per GPa, though a soft crystal's error per GPa can be many times that, and those tests say nothing of a magnet's slopes."}, "notes": ["The remaining notes are on the crystal's structure and ground state.", "r²SCAN can choose the wrong magnetic order, or give one to a crystal that really has none."], "caution": "Some of these results are doubtful; see the notes after them.", "values": {"gap_slope_with_pressure_meV_per_GPa": -11.3, "gap_slope_with_log_volume_eV": 1.02, "least_direct_gap_slope_with_log_volume_eV": 0.8, "log_moment_slope_with_log_volume": 0.28, "hydrostatic_bulk_modulus_GPa": 90.5}, "structure": {"cell": {"a": 5.248, "c": 5.636}, "sites": [["Ba", "1a", 0, 0, 0], ["Ru", "2d", "1/3", "2/3", 0.5], ["O", "6k", 0.385, 0, 0.3123]], "relaxed_in": "r²SCAN", "starting_structure": "a calculated one from the Open Quantum Materials Database"}, "ground_state": {"method": "r²SCAN", "program": "dft", "energy_above_hull_meV_per_atom": 0, "band_gap_eV": 0.91, "magnetic_order": "antiferromagnetic"}, "notes_on_the_results": {"notes": ["With 2% less and more volume (steps of 0.02 in ln V), and the shape and atoms relaxed, in the same magnetic order, the pressure changes by +1.88 and −1.74 GPa, which is a bulk modulus of 90.5 GPa. Each 1% of volume changes a by 0.15% and c by 0.69%.", "The r²SCAN gap changes by −22 meV when squeezed and by +19 meV when stretched, so dE/d ln V is 1.02 eV and dE/dP is −11.3 meV per GPa.", "The least direct gap changes by −18 meV when squeezed and by +14 meV when stretched, so its dE/d ln V is 0.80 eV and its dE/dP is −8.9 meV per GPa.", "The integral of the spin density's size, which is 0.47 μB per atom, changes by −0.59% when squeezed and by +0.54% when stretched, so d ln m/d ln V is 0.28.", "A slope of under 1 eV in the volume is within the method's error, so even its sign is unsure.", "The remaining notes are on the crystal's structure and ground state.", "Without a U, the gap in r²SCAN of a compound with moments on an open d shell can be several times too narrow.", "The ground state leaves out spin–orbit coupling, which is strong on Ru, and can change or remove the moments, and with them the order and any gap."]}, "run_times": {"this_property": ["r²SCAN relaxation in a fixed cell, 7 runs (9 atoms, 300 k-points, spin-polarised): from 31 s (1 step) to 2.0 min (5 steps) on 16 vCPUs, summing to 6.4 min.", "r²SCAN single point with band energies, 3 runs (9 atoms, 300 k-points, bands at 70 k-points, spin-polarised): 29 to 47 s each on 16 vCPUs, summing to 2.0 min.", "Together these used 2.2 vCPU-hours."]}}